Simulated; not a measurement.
{"formula": "YbAgGe", "space_group": "P-62m", "property": "relaxed structure and ground state", "method": {"name": "r²SCAN+rVV10", "program": "dft", "spin_orbit_shift_from": {"band gap": "r²SCAN+rVV10+SOC", "formation energy": "r²SCAN+rVV10+SOC"}, "in_general": "The crystal is relaxed with density functional theory in a plane-wave PAW code, using r²SCAN+rVV10, with spin. That is r²SCAN, a meta-GGA functional, with the nonlocal rVV10 term for dispersion forces. DFT starts from a learned potential's guess (PET-MAD or PET-OMat) where that lies near the starting structure, and from the starting structure too where the guess goes far. A few collinear magnetic orders are tried wherever a moment survives, and the relaxation keeps the starting symmetry unless such an order lowers it. All this is at 0 K, for perfectly ordered crystals, without zero-point energy, spin–orbit coupling or a Hubbard U.", "caveats": ["r²SCAN binds trivalent Yb too weakly, by about 0.6 eV for each Yb atom beyond its usual error, and divalent YbCl₂ by 0.4, in our tests against measurement. It also puts Yb's filled 4f levels too high, which narrows the gap of a compound of divalent Yb or closes it."]}, "notes": ["r²SCAN binds trivalent Yb too weakly, by about 0.6 eV for each Yb atom beyond its usual error, and divalent YbCl₂ by 0.4, in our tests against measurement. It also puts Yb's filled 4f levels too high, which narrows the gap of a compound of divalent Yb or closes it."], "caution": "Some of these results are doubtful; see the notes after them.", "structure": {"cell": {"a": 7.06, "c": 4.22}, "sites": [["Yb", "3f", 0.4218, 0, 0], ["Ag", "3g", 0.7537, 0, 0.5], ["Ge", "1a", 0, 0, 0], ["Ge", "2d", "1/3", "2/3", 0.5]], "relaxed_in": "r²SCAN+rVV10", "starting_structure": "a measured one from the Crystallography Open Database", "before_relaxation": {"space_group": "P-62m", "cell": {"a": 7.052, "c": 4.139}, "sites": [["Yb", "3f", 0.4184, 0, 0], ["Ag", "3g", 0.7499, 0, 0.5], ["Ge", "1a", 0, 0, 0], ["Ge", "2d", "1/3", "2/3", 0.5]]}}, "values": {"volume_Å3_per_atom": 20.24, "density_g_per_cm3": 9.67, "formation_energy_eV_per_atom": -0.591, "cohesive_energy_eV_per_atom": 3.75, "band_gap_eV": 0.0, "formation_energy_with_spin_orbit_eV_per_atom": -0.613, "band_gap_with_spin_orbit_eV": 0.0, "magnetic_order": "ferromagnetic", "net_spin_moment_μB_per_formula_unit": 0.44, "largest_atomic_spin_moment_μB": 0.38}, "measured": ["Measured at an unlisted temperature: a = 7.052 Å and c = 4.139 Å (Zeitschrift für Kristallographie 212, 58, 1997; COD 8103393). The relaxed volume is 2.2% larger. In the measured cell, the relaxed fractional coordinates put every atom within 0.03 Å of its measured place."], "notes_on_the_results": {"notes": ["Relaxed YbAgGe: space group P-62m, 9 atoms in the primitive cell, 20.24 Å³ per atom, 9.67 g/cm³", "Neighbours: Yb has 5 Ge (1 at 2.98 and 4 at 2.99 Å), 6 Ag (2 at 3.15 and 4 at 3.34 Å) and 4 Yb at 3.66 Å. Ag has 4 Ge (2 at 2.71 and 2 at 2.73 Å), 2 Ag at 3.01 Å and 6 Yb (2 at 3.15 and 4 at 3.34 Å). Ge1 has 6 Ag at 2.73 Å and 3 Yb at 2.98 Å. Ge2 has 3 Ag at 2.71 Å and 6 Yb at 2.99 Å.", "Formation energy: −0.591 eV per atom, from fcc Yb (space group Fm-3m), fcc Ag (space group Fm-3m) and Ge (space group Fd-3m).", "Magnetism: undecided, since the lowest states are too close to rank with confidence. One has opposed spins and no net moment, and the results here are for another, which is ferromagnetic, with a net moment of 0.44 μB per formula unit (μ₀M = 0.084 T). The moments within atomic spheres, whose radii are about 0.4 of each atom's shortest bond and so grow with it, are Yb 0.38 μB. DFT often gives a metal weak moments that the real one lacks, so these may not be real.", "This is the lowest state found from seven collinear starts. On the structure relaxed from parallel spins, rougher runs with fewer k-points give the states these energies in meV per Yb, by the share of Yb–Yb pairs that are opposed: parallel, 0; 2/3 at 3.66 Å, none at 4.22 Å and 2/3 at 5.16 Å, +0.6; 2/3 at 3.66 Å, none at 4.22 Å and none at 5.16 Å, +1.3; 2/3 at 3.66 Å, all at 4.22 Å and 2/3 at 5.16 Å, +2.4. With the full k-points, and relaxed only where that promised a gain, the best other state lies 0.7 meV per Yb higher. The list leaves out further states, from +2.6 up.", "Band gap (r²SCAN+rVV10): none, so it is a metal. The density of states at the Fermi level, averaged over about 0.1 eV, is 1.74 per eV per atom. Its spin polarisation is 72%, in favour of the minority spin.", "In r²SCAN+rVV10 it is a metal with spin–orbit coupling and without it. The coupling raises the density of states at the Fermi level by 0.33 per eV per atom, to 2.07.", "Spin moments in μB with the coupling (and without it, on the same k-mesh), started from the ground state's own along c: Yb 0.26 (0.41), net 0.32 (0.49) per formula unit. Orbital moments aren't counted.", "In r²SCAN+rVV10 the coupling lowers the formation energy by 0.022 eV per atom, to −0.613."]}, "run_times": {"this_calculation": ["r²SCAN+rVV10 single point, 6 runs (9 atoms): from 31 s (225 k-points, light settings) to 4.1 min (324 k-points, spin-polarised, light settings) on 4 vCPUs, summing to 11 min.", "r²SCAN+rVV10 single point, 8 runs (spin-polarised): from 47 s (9 atoms, 576 k-points) to 9.9 min (18 atoms, 180 k-points, light settings) on 16 vCPUs, summing to 31 min.", "r²SCAN+rVV10 single point (18 atoms, 288 k-points, spin-polarised): 10 min on 32 vCPUs (AMD EPYC).", "r²SCAN+rVV10 relaxation (9 atoms, 225 k-points, spin-polarised, 8 steps): 2.2 min on 16 vCPUs (AMD EPYC).", "r²SCAN+rVV10 single point, with its SCF unconverged (18 atoms, 288 k-points, spin-polarised): 9.9 min on 16 vCPUs (Intel Xeon).", "r²SCAN+rVV10 single point with band energies (9 atoms, 576 k-points, bands at 134 k-points, spin-polarised): 70 s on 16 vCPUs (AMD EPYC).", "r²SCAN+rVV10 single point with density of states (9 atoms, 112 k-points, 896-point k-mesh for the density of states, spin-polarised): 2.0 min on 16 vCPUs (Intel Xeon).", "r²SCAN+rVV10+SOC single point with density of states (9 atoms, 112 k-points, 896-point k-mesh for the density of states): 2.5 min on 16 vCPUs (AMD EPYC).", "Together these used 19 vCPU-hours."]}}